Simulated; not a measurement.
{"formula": "LiRa2AtO6", "space_group": "Fm-3m", "property": "spin–orbit splittings at the band edges", "method": {"name": "r²SCAN with spin–orbit coupling", "program": "dft", "known_error": "In our tests on 11 semiconductors with no atom heavier than tellurium, r²SCAN's split-off energies were typically 5% under the measured ones (in Carrier and Wei, arXiv:cond-mat/0403409), while its gaps are usually too narrow, and its spin splittings have had only one test against measurement (Sakano et al., arXiv:1205.3005)."}, "notes": ["The bands, and so the gap, were made self-consistent with spin–orbit coupling, with no atom moved.", "The crystal has an inversion, which with time reversal keeps every level twofold, so no band's spins are split.", "The remaining notes are on the crystal's structure and ground state.", "Nearly all the compounds of At and Ra from which the hull is built are copies of like elements' compounds, so a missing competing phase is likelier than usual.", "Spin–orbit coupling, left out unless a result names it, is strong in At. In our r²SCAN tests it raised four astatides' formation energies by 0.2 eV per At atom, lowered KAtF₄'s by as much, and narrowed the astatides' gaps by up to 0.9 eV.", "The gap in r²SCAN is typically 20 to 30% too narrow, by our tests."], "caution": "Some of these results are doubtful; see the notes after them.", "structure": {"cell": {"a": 8.505}, "sites": [["Li", "4a", 0, 0, 0], ["Ra", "8c", 0.25, 0.25, 0.25], ["At", "4b", 0.5, 0.5, 0.5], ["O", "24e", 0.2647, 0, 0]], "relaxed_in": "r²SCAN", "starting_structure": "a guess, made by putting other elements into another crystal's structure, with its cell estimated from like compounds, by learned potentials and a fit to DFT's volumes"}, "values": {"r²SCAN_gap_without_the_coupling_eV": 1.29, "r²SCAN_gap_with_the_coupling_eV": 1.33, "valence_top_at": "Γ", "conduction_bottom_at": "Γ", "valence_spin_splitting_meV": 0, "valence_spin_splitting_coefficient_α_eV_Å": 0, "conduction_spin_splitting_meV": 0, "conduction_spin_splitting_coefficient_α_eV_Å": 0}, "ground_state": {"method": "r²SCAN", "program": "dft", "energy_above_hull_meV_per_atom": 0, "magnetic_order": "none"}, "notes_on_the_results": {"notes": ["Without the coupling, the valence edge at Γ is a threefold level. With it, the second pair of levels there lies under 1 meV lower than the first, and the third 18 meV lower. The closest fit to one threefold level has a split-off energy of 18 meV. That doesn't count as a value, since without the coupling another level lies 489 meV lower, and the coupling here may be strong enough to mingle the two.", "Without the coupling, the conduction edge isn't a threefold level that lies clear of the other bands, so it gets no split-off energy."]}, "run_times": {"this_property": ["r²SCAN+SOC single point with band energies (10 atoms, 4×4×4 k-mesh, with a search for the band edges over many further k-points): 26 s on 16 vCPUs (Intel Xeon)."]}}